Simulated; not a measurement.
{"formula": "La4AsPS2", "space_group": "P2/m", "property": "optical response and colour of a metal", "method": {"name": "r²SCAN+rVV10", "program": "dft", "known_error": "In our tests on 21 metals, its reflectance near 633 nm missed the measured one by 4 percentage points in the median, but by 19 to 28 in copper, TiN and AuAl₂, and in an earlier test by 38 in VN."}, "notes": ["The spectrum is that of independent particles, without local fields or spin–orbit coupling. The free electrons' damping isn't calculated, but taken as 0.1 eV. The transitions between bands are smeared by 0.1 eV, and their lifetimes, which would smooth peaks and dips, are left out.", "A reflectance is a flat surface's at normal incidence, and the colour is that of its mirror reflection in daylight. They and ε are means over polarisations. The film is free-standing and has that mean ε, and the sunlight is AM1.5G. The sphere is far smaller than the wavelength, and a value for a range is a mean over photon energy.", "r²SCAN+rVV10 misplaces the f levels of La, so the transitions from or to them are unreliable.", "The lowest plasmon is taken as the first energy at which ε₁ rises through zero with an ε₂ under 2, or under 5 if that zero is sharp. The strongest peak of energy loss can lie far higher."], "structure": {"cell": {"a": 7.313, "b": 4.245, "c": 7.356, "beta": 109.56}, "sites": [["La", "2m", 0.2471, 0, 0.7455], ["La", "2n", 0.2498, 0.5, 0.2535], ["As", "1a", 0, 0, 0], ["P", "1f", 0, 0.5, 0.5], ["S", "1e", 0.5, 0.5, 0], ["S", "1g", 0.5, 0, 0.5]], "relaxed_in": "r²SCAN+rVV10", "starting_structure": "a calculated one from the Alexandria database"}, "values": {"unscreened_plasma_energy_of_free_electrons_eV": 4.17, "least_unscreened_plasma_energy_over_polarisations_eV": 4.02, "polarisation_of_plasmon_and_onset": "none, as they are those of the mean ε", "lowest_plasmon_eV": 1.54, "interband_onset_eV": null, "width_of_clear_window_above_plasmon_eV": 0.49, "reflectance_percent": {"450 nm": 28, "550 nm": 24, "633 nm": 15, "650 nm": 13}, "permittivity_at_633_nm": {"ε1": 4.8, "ε2": 0.94}, "interband_ε2": {"0.5 eV": 3.3, "0.75 eV": 1.1, "1 eV": 0.5, "1.25 eV": 0.29, "1.5 eV": 0.25, "2 eV": 0.87, "3 eV": 5.4, "5 eV": 6.9}, "colour_CIELAB": {"L*": 55, "a*": -10, "b*": -9, "C*": 13}, "sunlight_absorbed_by_an_opaque_piece_percent": 56, "daylight_through_a_10_nm_film_percent": 70, "width_of_hyperbolic_range_eV": 0.0, "absorption_of_a_small_sphere_in_water_um2_per_um3": {"400 to 700 nm": 9.2, "700 to 1350 nm": 25}, "mean_interband_ε2_from_800_to_2500_nm": 0.81}, "ground_state": {"method": "r²SCAN+rVV10", "program": "dft", "energy_above_hull_meV_per_atom": 3, "magnetic_order": "none"}, "notes_on_the_results": {"notes": ["The free electrons' plasma energy is 4.17 eV (4.4 nearly perpendicular to the bc plane, 4.1 at 7° from c and 4.0 along b). With the transitions between bands, the lowest plasmon lies at 1.54 eV, where the mean ε₁ rises through zero and ε₂, with the free electrons' part, is 0.73.", "Up to 8 eV, the mean ε₂ of the transitions between bands has local peaks of 6.1 at 2.8 eV and 8.3 at 7.2 eV. It is already over 1 at 0.3 eV, the lowest energy that is looked at, so no onset is given. But it falls under 1 higher up. Counting only energies below 5 eV, it stays there longest from 0.78 eV, and that stretch ends at 2.03 eV. It stays under 1 from the plasmon up to 2.03 eV, which is a clear window of 0.49 eV.", "At 633 nm, depending on the polarisation, the reflectance runs from 13 to 15%, a contrast of 2 points.", "Between 0.5 and 5 eV, a small sphere of it in water absorbs with its most prominent peak at 1.33 eV, where its cross-section for each volume is 139 μm² per μm³ and ε is −3.5 + 0.94i for the polarisation that absorbs most. The sphere's plasmon needs ε₁ near −3.5 and a small ε₂.", "From 7.06 eV to 7.29 eV, ε₁ is negative for one polarisation and positive for another. But to count as hyperbolic it has to be larger in size than ε₂ in both, and no such range is 0.05 eV wide. Within that stretch it comes nearest at 7.20 eV, where ε is −1.1 + 8.3i along c and 1.2 + 8.4i perpendicular to the bc plane."]}, "run_times": {"this_property": ["r²SCAN+rVV10 single point with independent-particle optics (8 atoms, 250 k-points, 147 bands, k·p interpolation between the k-points): 43 s on 16 vCPUs (AMD EPYC)."]}}